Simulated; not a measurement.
{"material": "YIr₂ on O-terminated diamond(001)", "family": "contacts to diamond", "design": {"semiconductor": "diamond", "face": "(001)", "contact": "YIr2", "termination": "O"}, "name": "YIr₂ on O-terminated diamond(001)", "semiconductor": "diamond", "semiconductor_face": "(001)", "contact": "YIr2", "contact_structure": "relaxed from COD 2310885", "contact_space_group": "Fd-3m", "spin": "none, so any magnetic order is left out", "terminating_element": "O", "segregated_element": null, "method": "Periodic cells of alternating semiconductor and contact, each with two interfaces and its own orientation of the contact, which takes the strain. The learned potential PET-MAD chose each cell's endings and arrangement. Our DFT code then relaxed all but the semiconductor's middle in r²SCAN (PAW, 480 eV). A barrier joins r²SCAN's Fermi level to the bulk's HSE06 band edges through the electrostatic potential in that middle, with spin–orbit coupling in the valence edge. It and the interface energy are means of the cell's two interfaces. The interface energy is against the bulk semiconductor and the strained contact, whose strain energy is the learned potential's, at the chemical potentials given, which are in the middle of any range that is left free, and against the pure element for any added atoms. That with no reservoir has each cell at the potentials that favour it least, of those that the two crystals allow. A relaxation has settled once its forces are under 0.12 eV/Å and the next step promises under 0.03 eV, or once they are under 0.35 eV/Å and two steps have gained under 0.03 eV.", "check_against_measurements": {"summary": "This method failed its comparison with measurements on such contacts. Against published hole barriers of 38 contacts on bare or terminated diamond, it was 0.62 eV off (root mean square), and 0.31 eV too high on average. The difference between two contacts or terminations was 0.66 eV off, which ties with the 0.67 eV of predicting none. Compounds and interface energies are unchecked. That comparison came before terminated faces were made to keep their order, and a rerun of most of those cases was no better. The calculated gap is 5.30 eV, against a measured 5.47 (as quoted by Baumann and Nemanich, Journal of Applied Physics 83, 2072, 1998). So these values are this method's, and aren't known to be a real contact's.", "properties": {}}, "notes": ["with one cell, the barrier is that of the arrangement found, and another search could give a different one", "the interface energy includes the added atoms' binding, against their own gas or crystal, so it can be negative", "every interface is clean and at 0 K; the search lets the outer 3 to 4 Å of each crystal mix, which for a reactive metal can take up most or all of the contact, as that may be only 11 Å thick", "the search is short and can miss the lowest arrangement, and the barriers have no image lowering or band bending", "the k-mesh is shifted to leave out the zone's centre, so states at a band's very edge aren't sampled; a negative barrier means that the Fermi level lies in the band, and its size is rough", "VASP supplied the band edges' small steps from the k-mesh to the true extrema, and the spin–orbit shift", "each face has one terminating atom for each of its outer atoms, and the search favoured arrangements that keep that layer on it under the contact"], "electron_barrier_eV": 3.95, "hole_barrier_eV": 1.35, "hse06_band_gap_eV": 5.3, "interface_energy_J_per_m2": -2.9, "interface_energy_with_no_reservoir_J_per_m2": -2.63, "values_are": "means over the cells", "cells_without_a_result": 0, "barrier_standard_error_eV": 0.52, "barrier_standard_error_is": "from the 0.52 eV by which such a contact's cells usually scatter", "chemical_potentials_against_the_elements_eV": {"C": 0.0, "Y": -1.33, "Ir": -0.66}, "cells": [{"contact_face": "(110)", "contact_strains_percent": [0.2, -5.5], "area_angstrom2": 38.0, "formula": "C126Ir22O12Y12", "electron_barrier_eV": 3.95, "hole_barrier_eV": 1.35, "interface_energy_J_per_m2": -2.9, "rough_electron_barriers_at_the_semiconductors_upper_and_lower_faces_from_the_field_in_its_middle_eV": [3.63, 4.27], "k_mesh": [6, 4, 1], "largest_force_eV_per_angstrom": 0.291, "relaxation_settled": true, "thickest_mixed_layer_angstrom": 0.0, "contact_atoms": 34, "contact_atoms_over_3.6_angstrom_from_the_semiconductors": 26, "structure_from_the_learned_potential": {"lattice_angstrom": [[5.035, 0.0, 0.0], [0.0, 7.553, 0.0], [0.002, 1.237, 37.15]], "species": ["Y", "Y", "Ir", "Ir", "Ir", "Ir", "Ir", "Ir", "Y", "Y", "O", "O", "O", "O", "O", "O", "C", "C", "C", "C", "C", "C", "C", "C", "C", "C", "C", "C", "C", "C", "C", "C", "C", "C", "C", "C", "C", "C", "C", "C", "C", "C", "C", "C", "C", "C", "C", "C", "C", "C", "C", "C", "C", "C", "C", "C", "C", "C", "C", "C", "C", "C", "C", "C", "C", "C", "C", "C", "C", "C", "C", "C", "C", "C", "C", "C", "C", "C", "C", "C", "C", "C", "C", "C", "C", "C", "C", "C", "C", "C", "C", "C", "C", "C", "C", "C", "C", "C", "C", "C", "C", "C", "C", "C", "C", "C", "C", "C", "C", "C", "C", "C", "C", "C", "C", "C", "C", "C", "C", "C", "C", "C", "C", "C", "C", "C", "C", "C", "C", "C", "C", "C", "C", "C", "C", "C", "C", "C", "C", "C", "C", "C", "O", "O", "O", "O", "O", "O", "Y", "Y", "Ir", "Ir", "Ir", "Ir", "Ir", "Ir", "Y", "Y", "Ir", "Ir", "Ir", "Ir", "Y", "Y", "Ir", "Ir", "Ir", "Ir", "Y", "Y", "Ir", "Ir"], "cartesian_positions_angstrom": [[5.037, 6.03, -14.446], [2.52, 4.034, -14.427], [1.264, 1.273, -14.25], [3.776, 1.271, -14.262], [2.519, 6.737, -13.211], [5.036, 3.348, -13.192], [1.267, 5.043, -11.722], [3.774, 5.04, -11.72], [0.002, 0.114, -11.507], [2.52, 2.411, -11.376], [3.773, 6.379, -10.138], [1.266, 6.378, -10.136], [3.807, 1.256, -10.121], [3.766, 3.725, -10.123], [1.268, 3.725, -10.128], [1.235, 1.256, -10.119], [4.21, 6.287, -8.844], [4.217, 3.785, -8.841], [0.832, 6.286, -8.843], [0.818, 3.78, -8.845], [4.211, 1.258, -8.831], [0.83, 1.265, -8.83], [3.86, -0.001, -8.008], [1.176, 5.036, -8.023], [1.177, 0.002, -8.014], [3.856, 5.036, -8.021], [3.863, 2.517, -8.014], [1.179, 2.518, -8.012], [2.517, -0.004, -7.203], [2.516, 5.036, -7.204], [2.519, 2.519, -7.202], [5.038, -0.001, -7.038], [5.035, 5.037, -7.042], [5.04, 2.52, -7.036], [2.515, 6.294, -6.275], [2.52, 3.776, -6.274], [2.52, 1.26, -6.278], [0.002, 1.259, -6.178], [5.038, 6.293, -6.184], [5.038, 3.78, -6.179], [3.763, 1.259, -5.335], [3.766, 6.293, -5.341], [1.271, 6.293, -5.337], [3.767, 3.778, -5.338], [1.276, 1.259, -5.336], [1.272, 3.775, -5.339], [3.766, -0.002, -4.449], [3.763, 2.52, -4.447], [1.27, 7.551, -4.446], [3.765, 5.036, -4.45], [1.272, 2.519, -4.447], [1.271, 5.033, -4.45], [2.518, 0.0, -3.561], [2.518, 2.518, -3.561], [2.518, 5.036, -3.561], [0.0, 0.0, -3.561], [0.0, 2.518, -3.561], [0.0, 5.036, -3.561], [2.518, 1.259, -2.67], [2.518, 3.777, -2.67], [2.518, 6.294, -2.67], [0.0, 1.259, -2.67], [0.0, 3.777, -2.67], [5.036, 6.294, -2.67], [3.777, 6.294, -1.78], [3.777, 1.259, -1.78], [3.777, 3.777, -1.78], [1.259, 6.294, -1.78], [1.259, 1.259, -1.78], [1.259, 3.777, -1.78], [3.777, 7.553, -0.89], [3.777, 2.518, -0.89], [3.777, 5.036, -0.89], [1.259, 7.553, -0.89], [1.259, 2.518, -0.89], [1.259, 5.036, -0.89], [0.0, 5.036, 0.0], [0.0, 0.0, 0.0], [0.0, 2.518, 0.0], [2.518, 5.036, 0.0], [2.518, 0.0, 0.0], [2.518, 2.518, 0.0], [0.0, 6.294, 0.89], [0.0, 1.259, 0.89], [0.0, 3.777, 0.89], [2.518, 6.294, 0.89], [2.518, 1.259, 0.89], [2.518, 3.777, 0.89], [1.259, 3.777, 1.78], [1.259, 6.294, 1.78], [1.259, 1.259, 1.78], [3.777, 3.777, 1.78], [3.777, 6.294, 1.78], [3.777, 1.259, 1.78], [1.259, 5.036, 2.67], [1.259, 7.553, 2.67], [1.259, 2.518, 2.67], [3.777, 5.036, 2.67], [3.777, 7.553, 2.67], [3.777, 2.518, 2.67], [2.518, 2.518, 3.561], [2.518, 5.036, 3.561], [2.518, 0.0, 3.561], [5.036, 2.518, 3.561], [5.036, 5.036, 3.561], [5.036, 0.0, 3.561], [5.036, 1.268, 4.438], [2.518, 1.265, 4.44], [5.039, 6.283, 4.441], [2.518, 6.287, 4.443], [0.001, 3.778, 4.472], [2.517, 3.778, 4.466], [1.259, 1.264, 5.321], [3.777, 1.267, 5.322], [1.26, 6.286, 5.328], [3.779, 6.29, 5.322], [3.774, 3.777, 5.368], [1.262, 3.778, 5.372], [3.778, 0.002, 6.18], [1.264, 0.003, 6.182], [1.256, 5.049, 6.263], [1.259, 2.499, 6.25], [3.778, 2.503, 6.255], [3.774, 5.049, 6.26], [5.035, 0.004, 7.041], [2.522, 0.008, 7.045], [2.516, 2.478, 7.153], [0.002, 2.474, 7.152], [2.516, 5.078, 7.159], [5.032, 5.073, 7.163], [0.003, 1.173, 8.017], [2.523, 6.394, 8.018], [0.003, 6.392, 8.024], [2.526, 1.182, 8.019], [5.035, 3.744, 8.041], [2.512, 3.762, 8.036], [1.255, 3.777, 8.852], [3.775, 3.784, 8.845], [3.774, 6.734, 8.856], [1.271, 6.734, 8.854], [1.274, 0.851, 8.858], [3.774, 0.847, 8.862], [1.24, 3.924, 10.06], [3.798, 3.934, 10.056], [3.772, 6.307, 10.153], [1.27, 6.307, 10.152], [3.79, 1.199, 10.185], [1.257, 1.194, 10.183], [0.002, 7.459, 11.524], [2.52, 5.194, 11.544], [1.265, 2.494, 11.867], [3.788, 2.499, 11.896], [0.015, 4.223, 13.286], [2.516, 0.777, 13.31], [3.786, 6.288, 14.324], [1.26, 6.29, 14.357], [0.005, 1.516, 14.53], [2.524, 3.521, 14.542], [0.001, 4.452, 15.911], [2.529, 0.55, 15.921], [3.782, 2.506, 17.237], [1.264, 2.504, 17.22], [0.005, 7.223, 17.248], [2.522, 5.341, 17.253], [2.52, 0.614, 18.621], [0.007, 4.386, 18.627], [1.263, 6.282, 20.015], [3.781, 6.279, 20.011], [2.521, 3.443, 20.001], [0.004, 1.563, 20.003], [0.004, 4.334, 21.34], [2.522, 0.67, 21.335]]}, "structure_relaxed_in_r2scan": {"lattice_angstrom": [[5.035, 0.0, 0.0], [0.0, 7.553, 0.0], [-0.009, 1.27, 37.277]], "species": ["Y", "Y", "Ir", "Ir", "Ir", "Ir", "Ir", "Ir", "Y", "Y", "O", "O", "O", "O", "O", "O", "C", "C", "C", "C", "C", "C", "C", "C", "C", "C", "C", "C", "C", "C", "C", "C", "C", "C", "C", "C", "C", "C", "C", "C", "C", "C", "C", "C", "C", "C", "C", "C", "C", "C", "C", "C", "C", "C", "C", "C", "C", "C", "C", "C", "C", "C", "C", "C", "C", "C", "C", "C", "C", "C", "C", "C", "C", "C", "C", "C", "C", "C", "C", "C", "C", "C", "C", "C", "C", "C", "C", "C", "C", "C", "C", "C", "C", "C", "C", "C", "C", "C", "C", "C", "C", "C", "C", "C", "C", "C", "C", "C", "C", "C", "C", "C", "C", "C", "C", "C", "C", "C", "C", "C", "C", "C", "C", "C", "C", "C", "C", "C", "C", "C", "C", "C", "C", "C", "C", "C", "C", "C", "C", "C", "C", "C", "O", "O", "O", "O", "O", "O", "Y", "Y", "Ir", "Ir", "Ir", "Ir", "Ir", "Ir", "Y", "Y", "Ir", "Ir", "Ir", "Ir", "Y", "Y", "Ir", "Ir", "Ir", "Ir", "Y", "Y", "Ir", "Ir"], "cartesian_positions_angstrom": [[5.034, 6.082, -14.436], [2.517, 4.108, -14.464], [1.262, 1.359, -14.315], [3.77, 1.36, -14.315], [2.517, 6.835, -13.259], [5.035, 3.402, -13.201], [1.3, 5.098, -11.739], [3.732, 5.098, -11.736], [-0.001, 0.141, -11.528], [2.517, 2.454, -11.34], [3.782, 6.38, -10.151], [1.251, 6.38, -10.15], [3.804, 1.265, -10.134], [3.776, 3.742, -10.12], [1.257, 3.742, -10.12], [1.231, 1.265, -10.133], [4.213, 6.284, -8.848], [4.217, 3.781, -8.841], [0.821, 6.284, -8.847], [0.819, 3.781, -8.84], [4.214, 1.264, -8.832], [0.821, 1.265, -8.832], [3.856, -0.0, -8.019], [1.181, 5.036, -8.024], [1.179, 0.0, -8.018], [3.853, 5.036, -8.026], [3.857, 2.52, -8.014], [1.178, 2.52, -8.013], [2.518, -0.007, -7.207], [2.518, 5.033, -7.212], [2.518, 2.527, -7.205], [5.035, -0.006, -7.038], [5.034, 5.037, -7.042], [5.035, 2.522, -7.034], [2.516, 6.288, -6.282], [2.518, 3.782, -6.277], [2.518, 1.262, -6.288], [0.0, 1.259, -6.185], [5.036, 6.291, -6.182], [5.036, 3.78, -6.18], [3.763, 1.257, -5.344], [3.764, 6.297, -5.342], [1.271, 6.297, -5.34], [3.766, 3.778, -5.337], [1.273, 1.258, -5.345], [1.271, 3.777, -5.337], [3.764, 0.002, -4.45], [3.764, 2.515, -4.451], [1.271, 7.556, -4.45], [3.764, 5.038, -4.451], [1.271, 2.515, -4.451], [1.272, 5.037, -4.451], [2.518, 0.0, -3.561], [2.518, 2.518, -3.561], [2.518, 5.036, -3.561], [0.0, 0.0, -3.561], [0.0, 2.518, -3.561], [0.0, 5.036, -3.561], [2.518, 1.259, -2.67], [2.518, 3.777, -2.67], [2.518, 6.294, -2.67], [0.0, 1.259, -2.67], [0.0, 3.777, -2.67], [5.036, 6.294, -2.67], [3.777, 6.294, -1.78], [3.777, 1.259, -1.78], [3.777, 3.777, -1.78], [1.259, 6.294, -1.78], [1.259, 1.259, -1.78], [1.259, 3.777, -1.78], [3.777, 7.553, -0.89], [3.777, 2.518, -0.89], [3.777, 5.036, -0.89], [1.259, 7.553, -0.89], [1.259, 2.518, -0.89], [1.259, 5.036, -0.89], [0.0, 5.036, 0.0], [0.0, 0.0, 0.0], [0.0, 2.518, 0.0], [2.518, 5.036, 0.0], [2.518, 0.0, 0.0], [2.518, 2.518, 0.0], [0.0, 6.294, 0.89], [0.0, 1.259, 0.89], [0.0, 3.777, 0.89], [2.518, 6.294, 0.89], [2.518, 1.259, 0.89], [2.518, 3.777, 0.89], [1.259, 3.777, 1.78], [1.259, 6.294, 1.78], [1.259, 1.259, 1.78], [3.777, 3.777, 1.78], [3.777, 6.294, 1.78], [3.777, 1.259, 1.78], [1.259, 5.036, 2.67], [1.259, 7.553, 2.67], [1.259, 2.518, 2.67], [3.777, 5.036, 2.67], [3.777, 7.553, 2.67], [3.777, 2.518, 2.67], [2.518, 2.518, 3.561], [2.518, 5.036, 3.561], [2.518, 0.0, 3.561], [5.036, 2.518, 3.561], [5.036, 5.036, 3.561], [5.036, 0.0, 3.561], [5.035, 1.268, 4.441], [2.518, 1.267, 4.442], [5.037, 6.285, 4.443], [2.518, 6.284, 4.443], [0.001, 3.779, 4.467], [2.516, 3.779, 4.467], [1.258, 1.265, 5.323], [3.777, 1.267, 5.325], [1.259, 6.29, 5.329], [3.778, 6.288, 5.326], [3.776, 3.78, 5.365], [1.258, 3.776, 5.37], [3.779, -0.001, 6.175], [1.262, 0.001, 6.18], [1.257, 5.05, 6.265], [1.26, 2.505, 6.254], [3.775, 2.511, 6.25], [3.779, 5.049, 6.264], [5.035, 0.001, 7.037], [2.523, 0.007, 7.037], [2.519, 2.489, 7.153], [-0.001, 2.478, 7.149], [2.518, 5.079, 7.163], [5.035, 5.07, 7.172], [0.001, 1.18, 7.996], [2.519, 6.392, 8.025], [0.001, 6.388, 8.03], [2.517, 1.19, 8.0], [5.034, 3.74, 8.053], [2.519, 3.77, 8.047], [1.258, 3.798, 8.863], [3.777, 3.791, 8.861], [3.772, 6.748, 8.86], [1.267, 6.747, 8.854], [1.266, 0.87, 8.846], [3.77, 0.879, 8.846], [1.245, 4.001, 10.061], [3.782, 3.967, 10.072], [3.78, 6.371, 10.173], [1.272, 6.375, 10.168], [3.776, 1.298, 10.138], [1.254, 1.304, 10.12], [0.022, 7.632, 11.478], [2.519, 5.262, 11.546], [1.256, 2.638, 12.145], [3.782, 2.611, 11.955], [-0.058, 4.392, 13.39], [2.548, 0.862, 13.405], [3.778, 6.418, 14.514], [1.245, 6.413, 14.433], [-0.004, 1.621, 14.63], [2.505, 3.649, 14.621], [-0.001, 4.569, 16.025], [2.5, 0.677, 16.026], [3.766, 2.62, 17.323], [1.25, 2.623, 17.326], [-0.01, 7.334, 17.356], [2.51, 5.453, 17.356], [2.511, 0.727, 18.726], [-0.014, 4.495, 18.74], [1.25, 6.393, 20.115], [3.766, 6.393, 20.123], [2.507, 3.552, 20.078], [-0.009, 1.663, 20.092], [-0.009, 4.435, 21.431], [2.507, 0.787, 21.436]]}}], "notes_on_the_results": {"notes": ["the search could add or remove atoms at the chemical potentials given, as if from a reservoir, and the interface energy includes what that gained; had the two crystals been their only source, with pure elements left over, the same cells would give −2.63 J/m², or less if those elements reacted in turn"]}, "run_times": ["structure search with the learned potential PET-MAD, 4 runs (118 to 227 atoms): 901 to 1,812 s each on 16 vCPUs (AMD EPYC).", "r²SCAN relaxation in our DFT code (172 atoms): 371 s on 16 vCPUs (Intel Xeon).", "r²SCAN single point in our DFT code (172 atoms): 536 s on 16 vCPUs (AMD EPYC)."]}